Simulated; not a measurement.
{"formula": "NdOsO4", "space_group": "Pna2_1", "property": "magnetic ordering temperature, exchange couplings and magnons", "method": {"name": "r²SCAN linear response, with a classical Monte Carlo", "program": "Our DFT code and UppASD 6.0.2"}, "notes": ["The spins are turned slightly, with all the electrons free to relax, and the energy is mapped on E = −Σ J e·e over pairs of unit vectors, so a positive J favours parallel spins.", "The Curie–Weiss temperature is much rougher than an ordering temperature, and can have the wrong sign where couplings compete.", "A coupling's neighbours are the number of such pairs that an atom of its first site has, on average.", "With the same couplings, quantum spins S would have mean-field and Curie–Weiss temperatures (S + 1)/S times as large as these classical ones.", "An element's sites are numbered as they come in the structure.", "The values leave out spin–orbit coupling.", "The remaining notes are on the crystal's structure and ground state.", "Nd is calculated as trivalent, with its 4f electrons held in the core, so their moment and levels are left out. Its PAW file is pslibrary's, regenerated with an added f projector that was set by agreement with VASP.", "With spin–orbit coupling a gap in r²SCAN is usually too narrow, so it needn't be nearer the real one than the gap without.", "The ground state's values with spin–orbit coupling are our DFT code's without it, plus the changes that VASP finds in r²SCAN, since our DFT code can't add it with our PAW files that hold 4f electrons in the core.", "The magnetic orders were compared without spin–orbit coupling, which is strong on Os, and can change which is lowest.", "r²SCAN can choose the wrong magnetic order, or give one to a crystal that really has none."], "caution": "Some of these results are doubtful; see the notes after them.", "structure": {"cell": {"a": 14.919, "b": 7.559, "c": 5.493}, "sites": [["Nd", "4a", 0.0619, 0.123, 0], ["Nd", "4a", 0.0992, 0.6197, 0.0608], ["Os", "4a", 0.1655, 0.3732, 0.5656], ["Os", "4a", 0.1686, 0.8736, 0.5718], ["O", "4a", 0.0517, 0.3993, 0.7516], ["O", "4a", 0.0597, 0.8445, 0.7687], ["O", "4a", 0.0841, 0.8968, 0.2949], ["O", "4a", 0.1041, 0.3417, 0.2701], ["O", "4a", 0.1612, 0.1237, 0.6497], ["O", "4a", 0.1681, 0.6241, 0.479], ["O", "4a", 0.2219, 0.8268, 0.8931], ["O", "4a", 0.2266, 0.4215, 0.8762]], "relaxed_in": "r²SCAN", "starting_structure": "a measured one from the Crystallography Open Database"}, "values": {"curie_temperature_without_4f_moments_K": 297, "mean_field_temperature_without_4f_moments_K": 717, "curie_weiss_temperature_without_4f_moments_K": -679, "model_keeps_the_order": true, "magnon_bandwidth_meV": 167, "mean_spins_with_what_they_induce_μB": {"Os1": 2.42, "Os2": 2.42}, "chief_couplings": [{"pair": "Os1–Os2", "distance_Å": 3.67, "neighbours": 1, "spins": "opposed", "J_meV": -24.0}, {"pair": "Os1–Os2", "distance_Å": 3.72, "neighbours": 1, "spins": "opposed", "J_meV": -77.5}, {"pair": "Os1–Os2", "distance_Å": 3.78, "neighbours": 2, "spins": "opposed", "J_meV": -38.3}, {"pair": "Os1–Os2", "distance_Å": 6.0, "neighbours": 1, "spins": "opposed", "J_meV": -0.5}, {"pair": "Os2–Os2", "distance_Å": 5.27, "neighbours": 2, "spins": "parallel", "J_meV": 5.8}, {"pair": "Os2–Os2", "distance_Å": 5.27, "neighbours": 2, "spins": "parallel", "J_meV": -2.1}, {"pair": "Os1–Os1", "distance_Å": 5.31, "neighbours": 2, "spins": "parallel", "J_meV": 4.1}, {"pair": "Os1–Os1", "distance_Å": 5.31, "neighbours": 2, "spins": "parallel", "J_meV": -1.9}, {"pair": "Os1–Os1", "distance_Å": 5.49, "neighbours": 2, "spins": "parallel", "J_meV": -5.0}]}, "ground_state": {"method": "r²SCAN", "program": "our DFT code", "energy_above_hull_meV_per_atom": 0, "magnetic_order_without_4f_moments": "ferrimagnetic"}, "notes_on_the_results": {"notes": ["In this calculation it is an insulator. The moments on O1 (0.10 μB) and O4 (0.20 μB) count as induced, and not as spins. Induced moments are by Hirshfeld's partitioning. The 4f spins of Nd are left out, since those electrons are held in the core. So these results are for the other spins alone. In the real crystal the 4f spins couple to those, which can change the order, its temperature and its magnons, most where the other spins' own couplings are weak.", "All of one atom's couplings add up to: Os1 +181, Os2 +189 meV. In such a sum each counts as positive where it favours this order. The model fades them out between 7 and 14 Å, and each sum is of the faded ones, though the chief couplings are given whole. In the model, parallel spins lie 180 meV per spin above this order, with the structure held.", "In the model this order is stable against every small turn, so no spiral, canting or other order lies lower.", "In one direction its order has next to no stiffness, since its layers or chains are hardly coupled or since couplings cancel, and a lone layer or chain of such spins never quite orders. So the Monte Carlo's figure is only an estimate: the temperature at which the order spreads across the finite sample that was simulated, or across one of its layers. Whether and where the real crystal orders would depend on its anisotropy and on quantum fluctuations, which are left out.", "The magnons are from linear spin-wave theory without anisotropy, and long waves travel at 67 km/s in the fastest direction and 7.3 in the slowest.", "The response is on a k-mesh of 32 points, with a smearing of 0.05 eV.", "Moments on 4d and 5d elements, here Os, often shrink when they're turned far, which this model leaves out.", "The remaining notes are on the crystal's structure and ground state.", "The ground state's band edges weren't searched for again with spin–orbit coupling, so its gap with that may be too wide.", "Without a U, the gap in r²SCAN of a compound with moments on an open d shell can be several times too narrow."]}, "run_times": {"this_property": ["Our DFT code, r²SCAN single point (48 atoms, 24 k-points, spin-polarised, light settings): 22 s on 16 vCPUs (AMD EPYC).", "Our DFT code, r²SCAN single point with exchange couplings (48 atoms, 32 k-points, spin-polarised): 15 min on 16 vCPUs (Intel Xeon).", "UppASD, classical Heisenberg Monte Carlo temperature scan with the model's ground state and spin waves (8 spins and 580 couplings per cell, supercells of some thousands of spins): 5.7 min on 2 vCPUs (AMD EPYC).", "Together these used 4.2 vCPU-hours."]}}